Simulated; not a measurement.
{"formula": "Ta2GaC", "space_group": "R3m", "property": "orbital make-up of the electronic states", "method": {"name": "r²SCAN, with Löwdin's projections of the states", "program": "our DFT code", "known_error": "In our tests on 61 crystals, our DFT code and VASP agreed within 0.05 eV on a centre and 1 point on a share nine times in ten, but another choice of orbitals often changes a share by 10 to 60% of itself, and typically moves a centre by 0.1 eV, or by 0.3 for an early metal's d and 0.7 for a metal's p."}, "notes": ["Our DFT code projects the states on free atoms' orbitals, made orthogonal by Löwdin's method, and our own script averages over energy, so counts and shares are approximate.", "A shell's centre is the mean energy of the middle 80% of its filled states, over all its element's atoms, and its marks are the means around their 10% and 90% points. Its count includes its share of the bonds, so a formally empty shell has one too.", "Energies are from the Fermi level, and states are counted down to −17 eV. A shell may have gaps between its marks, so its centre is a mean and needn't be a level. Weight in a distant band can pull a mark far out, and the centre too.", "Densities of states are of both spins, and are converged to about 5%, except beside narrow peaks and in dips. Those at the Fermi level are averaged over about 0.1 eV, so beside a steep edge they take in its tail.", "The rest of the states lies in shells that aren't named, such as most elements' outer s, or in no orbital, as between the atoms. Most metals' empty p shells aren't projected on, so their neighbours' counts and shares take in part of that weight.", "These states are calculated without spin–orbit coupling, which would split Ta 5d."], "values": {"filled_shells": {"Ta 5d": {"electrons_per_atom": 3.9, "centre_eV": -3.68, "lower_mark_eV": -8.7, "upper_mark_eV": -0.9}, "Ga 4s": {"electrons_per_atom": 1.1, "centre_eV": -6.89, "lower_mark_eV": -9.6, "upper_mark_eV": -3.5}, "Ga 4p": {"electrons_per_atom": 2.2, "centre_eV": -3.58, "lower_mark_eV": -8.1, "upper_mark_eV": -1.5}, "C 2p": {"electrons_per_atom": 3.2, "centre_eV": -5.38, "lower_mark_eV": -7.2, "upper_mark_eV": -3.6}}, "states_at_the_fermi_level_per_eV_per_atom": 0.34, "mean_states_per_eV_per_atom_in_ranges_from_the_fermi_level": {"−1.5 to 0 eV": 0.3, "−0.3 to 0 eV": 0.3, "0 to 0.3 eV": 0.33, "0 to 1.5 eV": 0.46}, "shares_at_the_fermi_level_percent": {"Ta 5d": 85, "Ga 4p": 7, "C 2p": 5, "the rest": 3}, "states_at_the_fermi_level_per_eV_per_atom_of_its_element": {"Ta 5d": 0.58, "Ga 4s": 0.006, "Ga 4p": 0.095, "C 2p": 0.062}}, "structure": {"cell": {"a": 3.087, "c": 20.558}, "sites": [["Ta", "3a", 0, 0, 0], ["Ta", "3a", 0, 0, 0.2117], ["Ga", "3a", 0, 0, 0.4382], ["C", "3a", 0, 0, 0.6061]], "relaxed_in": "r²SCAN", "starting_structure": "a calculated one from the Alexandria database"}, "ground_state": {"method": "r²SCAN", "program": "our DFT code", "energy_above_hull_meV_per_atom": 0, "magnetic_order": "none"}, "notes_on_the_results": {"notes": ["Within 1.5 eV of the Fermi level the density of states, per eV and atom and averaged over about 0.1 eV, is highest (0.71) at +1.30 eV. Within 1.5 eV of the Fermi level it is lowest (0.23) at −0.40 eV."]}, "run_times": {"this_property": ["Our DFT code, r²SCAN single point with density of states (4 atoms, 13×13×13 k-mesh, 25×25×25 k-mesh for the density of states): 17 s on 16 vCPUs (AMD EPYC)."]}}